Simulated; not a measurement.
{"material": "monolayer Bi₂Se₃ on Al(100)", "family": "contacts to monolayer semiconductors", "design": {"channel": "Bi2Se3", "contact": "Al", "face": "(100)"}, "system": "monolayer Bi₂Se₃ on Al(100)", "channel": "Bi₂Se₃", "contact": "Al", "contact_structure": "fcc", "contact_face": "(100)", "method": "One unstrained sheet on a slab of the contact, relaxed in r²SCAN+rVV10 by our DFT code, with 0.1 eV of Gaussian smearing, from a structure that the learned potential PET-MAD had chosen and relaxed. The Fermi level and the electrostatic potential are from r²SCAN+rVV10 single points in our DFT code. The work of separation is from r²SCAN+rVV10 single points on the whole and its two parts, in our DFT code. The free sheet's HSE06 band edges, from our DFT code, with spin–orbit shifts from HSE06 runs with and without the coupling in our DFT code, are placed by the electrostatic potential at the sheet's innermost atoms. The values are the cells' weighted mean. The check against measurements used spin–orbit shifts from r²SCAN+rVV10 in VASP, and wasn't repeated with the shifts that are used here.", "check_against_measurements": {"summary": "Against published spectra of 18 monolayers on clean conductors (such as those of Bruix et al.), hole barriers were 0.20 eV off (root mean square, and 0.64 at worst), and the change from one channel to another 0.13 eV off, while three monolayer transistors' electron barriers (Xing et al. and Liu et al.) were 0.16 to 0.63 eV under the calculated ones. The change from one contact to another is much less sure: in those spectra it was 0.23 eV off, no better than predicting no change (0.20), and in devices, mostly of thicker flakes that were calculated as one sheet, it was 0.34 eV off against 0.42, a gain that rests on one laboratory's series, with only 5 of 14 large calculated changes measured at half their size or more. One more measured contact gave no result, as its relaxation didn't settle. A later comparison, with one spectrum each of MoSSe, WSSe, PtTe₂, phosphorene, arsenene and PbI₂ (such as that of Sakano et al.), was worse: their hole barriers were 0.38 eV off (0.73 for phosphorene), and a change of channel 0.41 eV, against 0.73 for predicting none. Beyond those, only the dichalcogenides of Mo and W, PtSe₂, InSe and GaSe were compared. The other properties, the metallic compounds and most of the other contacts weren't.", "properties": {"electron barrier": {"bar": "missed, with an error of 0.23 eV in a change of contact in spectra, against 0.20 for predicting no change, though it met the bar in devices and, over all the spectra, for a change of channel", "least_change_taken_as_resolved": "0.45 eV"}, "hole barrier": {"bar": "missed, with an error of 0.23 eV in a change of contact in spectra, against 0.20 for predicting no change, though it met the bar in devices and, over all the spectra, for a change of channel", "least_change_taken_as_resolved": "0.45 eV"}}, "failed": {"a barrier's change between two contacts, against spectra": "an error in a change of 0.23 eV, against a bar of 0.40 and 0.20 for predicting no change, though it beat that against devices"}}, "limits": "This is an ideal, clean and static contact to an undoped sheet, unlike a metal that is evaporated straight onto one. The free sheet's edges are moved rigidly, which leaves out the contact's screening of the gap and the mixing of their states. Barriers read from transistors can be far lower. Only pure Fe, Co and Ni have spin, and no charge density wave is looked for, though a contact's free top layer can relax into one. The sheet can shift one thin slab's work function by up to about 0.3 eV.", "caution": "Some of these results are doubtful; see the notes after them.", "definitions": "The electron barrier is the sheet's conduction edge less the Fermi level, and the hole barrier the Fermi level less its valence edge. The spacing is between the two facing planes of atoms. The work of separation parts the two without letting either relax.", "free_sheet": {"structure": "quintuple layer", "lattice_A": [4.129, 4.129], "ionisation_energy_eV": 6.283, "electron_affinity_eV": 5.511}, "values": {"electron_barrier_eV": -0.922, "hole_barrier_eV": 1.694, "work_function_of_slab_underside_eV": 4.368, "vacuum_level_change_on_adding_sheet_eV": 0.292, "rigid_work_of_separation_J_per_m2": 0.491, "spacing_between_outer_planes_A": 2.73}, "cells": [{"contact_thickness": "5 planes", "contact_strains": [0.0144, -0.0239], "area_A2": 118.14, "weight": 0.5, "values": {"electron_barrier_eV": -0.896, "hole_barrier_eV": 1.668, "work_function_of_slab_underside_eV": 4.398, "vacuum_level_change_on_adding_sheet_eV": 0.287, "rigid_work_of_separation_J_per_m2": 0.461, "spacing_between_outer_planes_A": 2.784}, "largest_force_eV_per_A": 0.006, "structure_from_learned_potential": {"cell_A": [[8.259, 0.0, 0.0], [0.0, 14.305, 0.0], [0.0, 0.0, 31.863]], "symbols": ["Bi", "Bi", "Se", "Se", "Se", "Bi", "Bi", "Se", "Se", "Se", "Bi", "Bi", "Se", "Se", "Se", "Bi", "Bi", "Se", "Se", "Se", "Bi", "Bi", "Se", "Se", "Se", "Bi", "Bi", "Se", "Se", "Se", "Bi", "Bi", "Se", "Se", "Se", "Bi", "Bi", "Se", "Se", "Se", "Al", "Al", "Al", "Al", "Al", "Al", "Al", "Al", "Al", "Al", "Al", "Al", "Al", "Al", "Al", "Al", "Al", "Al", "Al", "Al", "Al", "Al", "Al", "Al", "Al", "Al", "Al", "Al", "Al", "Al", "Al", "Al", "Al", "Al", "Al", "Al", "Al", "Al", "Al", "Al", "Al", "Al", "Al", "Al", "Al", "Al", "Al", "Al", "Al", "Al", "Al", "Al", "Al", "Al", "Al", "Al", "Al", "Al", "Al", "Al", "Al", "Al", "Al", "Al", "Al", "Al", "Al", "Al", "Al", "Al", "Al", "Al", "Al", "Al", "Al"], "positions_A": [[2.468, 6.046, 23.295], [4.572, 7.245, 19.397], [2.456, 8.44, 21.295], [2.48, 6.059, 17.812], [4.548, 7.257, 24.858], [6.6, 6.047, 23.313], [8.636, 7.273, 19.441], [6.613, 8.451, 21.294], [6.591, 6.034, 17.698], [8.66, 7.246, 24.855], [4.533, 9.626, 23.325], [6.584, 10.809, 19.382], [4.516, 12.019, 21.269], [4.581, 9.583, 17.721], [6.592, 10.823, 24.863], [2.467, 13.209, 23.299], [4.545, 14.388, 19.406], [2.456, 15.586, 21.339], [2.502, 13.205, 17.741], [4.551, 14.394, 24.862], [8.666, 9.624, 23.309], [10.743, 10.806, 19.443], [8.697, 12.011, 21.296], [8.637, 9.611, 17.73], [10.737, 10.81, 24.86], [6.6, 13.21, 23.319], [8.657, 14.374, 19.442], [6.62, 15.585, 21.299], [6.57, 13.232, 17.732], [8.656, 14.384, 24.858], [4.535, 16.783, 23.303], [6.584, 17.977, 19.401], [4.528, 19.16, 21.328], [4.555, 16.826, 17.73], [6.594, 17.987, 24.859], [8.664, 16.784, 23.288], [10.746, 17.991, 19.466], [8.689, 19.161, 21.334], [8.664, 16.804, 17.808], [10.738, 17.973, 24.85], [5.508, 11.449, 15.141], [5.512, 8.594, 15.168], [5.497, 5.73, 15.164], [5.52, 2.854, 15.172], [5.515, -0.01, 15.143], [2.758, 11.447, 15.143], [2.752, 8.599, 15.111], [2.767, 5.694, 15.217], [2.748, 2.841, 15.107], [2.763, 0.035, 15.222], [0.01, 11.454, 15.151], [-0.0, 8.564, 15.208], [0.014, 5.731, 15.119], [-0.008, 2.885, 15.218], [0.013, -0.012, 15.094], [6.882, 12.874, 13.131], [6.882, 10.013, 13.131], [6.882, 7.152, 13.131], [6.882, 4.292, 13.131], [6.882, 1.43, 13.131], [4.13, 12.874, 13.131], [4.13, 10.013, 13.131], [4.13, 7.152, 13.131], [4.13, 4.292, 13.131], [4.13, 1.43, 13.131], [1.376, 12.874, 13.131], [1.376, 10.013, 13.131], [1.376, 7.152, 13.131], [1.376, 4.292, 13.131], [1.376, 1.43, 13.131], [0.0, 0.0, 11.09], [0.0, 11.444, 11.09], [0.0, 8.583, 11.09], [0.0, 5.722, 11.09], [0.0, 2.861, 11.09], [5.506, 0.0, 11.09], [5.506, 11.444, 11.09], [5.506, 8.583, 11.09], [5.506, 5.722, 11.09], [5.506, 2.861, 11.09], [2.753, 0.0, 11.09], [2.753, 11.444, 11.09], [2.753, 8.583, 11.09], [2.753, 5.722, 11.09], [2.753, 2.861, 11.09], [1.376, 1.43, 9.04], [1.376, 12.874, 9.04], [1.376, 10.013, 9.04], [1.376, 7.152, 9.04], [1.376, 4.292, 9.04], [6.882, 1.43, 9.04], [6.882, 12.874, 9.04], [6.882, 10.013, 9.04], [6.882, 7.152, 9.04], [6.882, 4.292, 9.04], [4.13, 1.43, 9.04], [4.13, 12.874, 9.04], [4.13, 10.013, 9.04], [4.13, 7.152, 9.04], [4.13, 4.292, 9.04], [2.753, 2.861, 7.0], [2.753, 0.0, 7.0], [2.753, 11.444, 7.0], [2.753, 8.583, 7.0], [2.753, 5.722, 7.0], [0.0, 2.861, 7.0], [0.0, 0.0, 7.0], [0.0, 11.444, 7.0], [0.0, 8.583, 7.0], [0.0, 5.722, 7.0], [5.506, 2.861, 7.0], [5.506, 0.0, 7.0], [5.506, 11.444, 7.0], [5.506, 8.583, 7.0], [5.506, 5.722, 7.0]]}, "structure_after_dft": {"cell_A": [[8.259, 0.0, 0.0], [0.0, 14.305, 0.0], [0.0, 0.0, 31.863]], "symbols": ["Bi", "Bi", "Se", "Se", "Se", "Bi", "Bi", "Se", "Se", "Se", "Bi", "Bi", "Se", "Se", "Se", "Bi", "Bi", "Se", "Se", "Se", "Bi", "Bi", "Se", "Se", "Se", "Bi", "Bi", "Se", "Se", "Se", "Bi", "Bi", "Se", "Se", "Se", "Bi", "Bi", "Se", "Se", "Se", "Al", "Al", "Al", "Al", "Al", "Al", "Al", "Al", "Al", "Al", "Al", "Al", "Al", "Al", "Al", "Al", "Al", "Al", "Al", "Al", "Al", "Al", "Al", "Al", "Al", "Al", "Al", "Al", "Al", "Al", "Al", "Al", "Al", "Al", "Al", "Al", "Al", "Al", "Al", "Al", "Al", "Al", "Al", "Al", "Al", "Al", "Al", "Al", "Al", "Al", "Al", "Al", "Al", "Al", "Al", "Al", "Al", "Al", "Al", "Al", "Al", "Al", "Al", "Al", "Al", "Al", "Al", "Al", "Al", "Al", "Al", "Al", "Al", "Al", "Al"], "positions_A": [[2.469, 6.047, 23.448], [4.547, 7.246, 19.564], [2.461, 8.443, 21.476], [2.482, 6.031, 17.926], [4.538, 7.24, 25.002], [6.603, 6.04, 23.453], [8.646, 7.258, 19.566], [6.604, 8.424, 21.471], [6.577, 6.033, 17.91], [8.664, 7.24, 25.003], [4.531, 9.62, 23.449], [6.596, 10.818, 19.559], [4.526, 12.0, 21.468], [4.553, 9.609, 17.938], [6.597, 10.809, 25.0], [2.469, 13.206, 23.443], [4.538, 14.401, 19.561], [2.468, 15.588, 21.51], [2.485, 13.236, 17.904], [4.536, 14.387, 25.002], [8.666, 9.624, 23.449], [10.735, 10.815, 19.561], [8.671, 12.012, 21.486], [8.644, 9.598, 17.902], [10.73, 10.806, 24.999], [6.601, 13.198, 23.444], [8.665, 14.388, 19.57], [6.604, 15.58, 21.493], [6.592, 13.223, 17.95], [8.662, 14.384, 24.998], [4.536, 16.773, 23.447], [6.594, 17.98, 19.56], [4.529, 19.155, 21.492], [4.56, 16.798, 17.914], [6.6, 17.972, 25.006], [8.666, 16.781, 23.443], [10.74, 17.98, 19.571], [8.675, 19.161, 21.498], [8.65, 16.799, 17.926], [10.731, 17.973, 25.001], [5.504, 11.447, 15.111], [5.509, 8.588, 15.139], [5.506, 5.725, 15.158], [5.505, 2.858, 15.169], [5.504, -0.006, 15.123], [2.754, 11.419, 15.108], [2.749, 8.588, 15.088], [2.762, 5.717, 15.214], [2.744, 2.854, 15.079], [2.753, 0.001, 15.191], [0.001, 11.466, 15.113], [-0.004, 8.585, 15.183], [0.012, 5.729, 15.09], [-0.008, 2.869, 15.212], [0.002, -0.006, 15.085], [6.882, 12.874, 13.084], [6.882, 10.013, 13.084], [6.882, 7.152, 13.084], [6.882, 4.292, 13.084], [6.882, 1.43, 13.084], [4.13, 12.874, 13.084], [4.13, 10.013, 13.084], [4.13, 7.152, 13.084], [4.13, 4.292, 13.084], [4.13, 1.43, 13.084], [1.376, 12.874, 13.084], [1.376, 10.013, 13.084], [1.376, 7.152, 13.084], [1.376, 4.292, 13.084], [1.376, 1.43, 13.084], [0.0, 0.0, 11.001], [0.0, 11.444, 11.001], [0.0, 8.583, 11.001], [0.0, 5.722, 11.001], [0.0, 2.861, 11.001], [5.506, 0.0, 11.001], [5.506, 11.444, 11.001], [5.506, 8.583, 11.001], [5.506, 5.722, 11.001], [5.506, 2.861, 11.001], [2.753, 0.0, 11.001], [2.753, 11.444, 11.001], [2.753, 8.583, 11.001], [2.753, 5.722, 11.001], [2.753, 2.861, 11.001], [1.376, 1.43, 8.919], [1.376, 12.874, 8.919], [1.376, 10.013, 8.919], [1.376, 7.152, 8.919], [1.376, 4.292, 8.919], [6.882, 1.43, 8.919], [6.882, 12.874, 8.919], [6.882, 10.013, 8.919], [6.882, 7.152, 8.919], [6.882, 4.292, 8.919], [4.13, 1.43, 8.919], [4.13, 12.874, 8.919], [4.13, 10.013, 8.919], [4.13, 7.152, 8.919], [4.13, 4.292, 8.919], [2.753, 2.861, 6.865], [2.753, 0.0, 6.865], [2.753, 11.444, 6.865], [2.753, 8.583, 6.865], [2.753, 5.722, 6.865], [0.0, 2.861, 6.865], [0.0, 0.0, 6.865], [0.0, 11.444, 6.865], [0.0, 8.583, 6.865], [0.0, 5.722, 6.865], [5.506, 2.861, 6.865], [5.506, 0.0, 6.865], [5.506, 11.444, 6.865], [5.506, 8.583, 6.865], [5.506, 5.722, 6.865]]}}, {"contact_thickness": "6 planes", "contact_strains": [0.0144, -0.0239], "area_A2": 118.14, "weight": 0.5, "values": {"electron_barrier_eV": -0.948, "hole_barrier_eV": 1.72, "work_function_of_slab_underside_eV": 4.338, "vacuum_level_change_on_adding_sheet_eV": 0.297, "rigid_work_of_separation_J_per_m2": 0.521, "spacing_between_outer_planes_A": 2.677}, "largest_force_eV_per_A": 0.015, "structure_from_learned_potential": {"cell_A": [[8.259, 0.0, 0.0], [0.0, 14.305, 0.0], [0.0, 0.0, 33.879]], "symbols": ["Bi", "Bi", "Se", "Se", "Se", "Bi", "Bi", "Se", "Se", "Se", "Bi", "Bi", "Se", "Se", "Se", "Bi", "Bi", "Se", "Se", "Se", "Bi", "Bi", "Se", "Se", "Se", "Bi", "Bi", "Se", "Se", "Se", "Bi", "Bi", "Se", "Se", "Se", "Bi", "Bi", "Se", "Se", "Se", "Al", "Al", "Al", "Al", "Al", "Al", "Al", "Al", "Al", "Al", "Al", "Al", "Al", "Al", "Al", "Al", "Al", "Al", "Al", "Al", "Al", "Al", "Al", "Al", "Al", "Al", "Al", "Al", "Al", "Al", "Al", "Al", "Al", "Al", "Al", "Al", "Al", "Al", "Al", "Al", "Al", "Al", "Al", "Al", "Al", "Al", "Al", "Al", "Al", "Al", "Al", "Al", "Al", "Al", "Al", "Al", "Al", "Al", "Al", "Al", "Al", "Al", "Al", "Al", "Al", "Al", "Al", "Al", "Al", "Al", "Al", "Al", "Al", "Al", "Al", "Al", "Al", "Al", "Al", "Al", "Al", "Al", "Al", "Al", "Al", "Al", "Al", "Al", "Al", "Al"], "positions_A": [[2.461, 6.052, 25.314], [4.562, 7.248, 21.414], [2.448, 8.444, 23.313], [2.472, 6.057, 19.832], [4.54, 7.265, 26.878], [6.593, 6.055, 25.332], [8.628, 7.274, 21.458], [6.604, 8.456, 23.31], [6.583, 6.037, 19.724], [8.654, 7.252, 26.875], [4.524, 9.63, 25.34], [6.578, 10.813, 21.397], [4.51, 12.019, 23.283], [4.572, 9.583, 19.739], [6.584, 10.826, 26.879], [2.46, 13.207, 25.314], [4.537, 14.394, 21.423], [2.449, 15.587, 23.358], [2.493, 13.213, 19.759], [4.542, 14.392, 26.876], [8.658, 9.626, 25.325], [10.737, 10.808, 21.452], [8.687, 12.011, 23.308], [8.631, 9.606, 19.747], [10.728, 10.812, 26.878], [6.592, 13.209, 25.33], [8.65, 14.378, 21.458], [6.61, 15.588, 23.319], [6.564, 13.239, 19.753], [8.649, 14.381, 26.87], [4.529, 16.786, 25.319], [6.577, 17.983, 21.424], [4.521, 19.166, 23.349], [4.547, 16.834, 19.755], [6.586, 17.993, 26.876], [8.655, 16.787, 25.305], [10.739, 17.992, 21.487], [8.679, 19.165, 23.358], [8.658, 16.811, 19.83], [10.73, 17.976, 26.865], [5.508, 11.45, 17.148], [5.513, 8.593, 17.177], [5.497, 5.728, 17.178], [5.52, 2.855, 17.186], [5.514, -0.008, 17.153], [2.758, 11.442, 17.148], [2.751, 8.596, 17.117], [2.769, 5.696, 17.234], [2.747, 2.843, 17.114], [2.763, 0.033, 17.231], [0.01, 11.457, 17.156], [-0.002, 8.565, 17.22], [0.015, 5.728, 17.125], [-0.01, 2.882, 17.235], [0.012, -0.011, 17.101], [6.882, 12.874, 15.139], [6.882, 10.013, 15.139], [6.882, 7.152, 15.139], [6.882, 4.292, 15.139], [6.882, 1.43, 15.139], [4.13, 12.874, 15.139], [4.13, 10.013, 15.139], [4.13, 7.152, 15.139], [4.13, 4.292, 15.139], [4.13, 1.43, 15.139], [1.376, 12.874, 15.139], [1.376, 10.013, 15.139], [1.376, 7.152, 15.139], [1.376, 4.292, 15.139], [1.376, 1.43, 15.139], [0.0, 0.0, 13.113], [0.0, 11.444, 13.113], [0.0, 8.583, 13.113], [0.0, 5.722, 13.113], [0.0, 2.861, 13.113], [5.506, 0.0, 13.113], [5.506, 11.444, 13.113], [5.506, 8.583, 13.113], [5.506, 5.722, 13.113], [5.506, 2.861, 13.113], [2.753, 0.0, 13.113], [2.753, 11.444, 13.113], [2.753, 8.583, 13.113], [2.753, 5.722, 13.113], [2.753, 2.861, 13.113], [1.376, 1.43, 11.072], [1.376, 12.874, 11.072], [1.376, 10.013, 11.072], [1.376, 7.152, 11.072], [1.376, 4.292, 11.072], [6.882, 1.43, 11.072], [6.882, 12.874, 11.072], [6.882, 10.013, 11.072], [6.882, 7.152, 11.072], [6.882, 4.292, 11.072], [4.13, 1.43, 11.072], [4.13, 12.874, 11.072], [4.13, 10.013, 11.072], [4.13, 7.152, 11.072], [4.13, 4.292, 11.072], [2.753, 2.861, 9.039], [2.753, 0.0, 9.039], [2.753, 11.444, 9.039], [2.753, 8.583, 9.039], [2.753, 5.722, 9.039], [0.0, 2.861, 9.039], [0.0, 0.0, 9.039], [0.0, 11.444, 9.039], [0.0, 8.583, 9.039], [0.0, 5.722, 9.039], [5.506, 2.861, 9.039], [5.506, 0.0, 9.039], [5.506, 11.444, 9.039], [5.506, 8.583, 9.039], [5.506, 5.722, 9.039], [4.13, 4.292, 7.0], [4.13, 1.43, 7.0], [4.13, 12.874, 7.0], [4.13, 10.013, 7.0], [4.13, 7.152, 7.0], [1.376, 4.292, 7.0], [1.376, 1.43, 7.0], [1.376, 12.874, 7.0], [1.376, 10.013, 7.0], [1.376, 7.152, 7.0], [6.882, 4.292, 7.0], [6.882, 1.43, 7.0], [6.882, 12.874, 7.0], [6.882, 10.013, 7.0], [6.882, 7.152, 7.0]]}, "structure_after_dft": {"cell_A": [[8.259, 0.0, 0.0], [0.0, 14.305, 0.0], [0.0, 0.0, 33.879]], "symbols": ["Bi", "Bi", "Se", "Se", "Se", "Bi", "Bi", "Se", "Se", "Se", "Bi", "Bi", "Se", "Se", "Se", "Bi", "Bi", "Se", "Se", "Se", "Bi", "Bi", "Se", "Se", "Se", "Bi", "Bi", "Se", "Se", "Se", "Bi", "Bi", "Se", "Se", "Se", "Bi", "Bi", "Se", "Se", "Se", "Al", "Al", "Al", "Al", "Al", "Al", "Al", "Al", "Al", "Al", "Al", "Al", "Al", "Al", "Al", "Al", "Al", "Al", "Al", "Al", "Al", "Al", "Al", "Al", "Al", "Al", "Al", "Al", "Al", "Al", "Al", "Al", "Al", "Al", "Al", "Al", "Al", "Al", "Al", "Al", "Al", "Al", "Al", "Al", "Al", "Al", "Al", "Al", "Al", "Al", "Al", "Al", "Al", "Al", "Al", "Al", "Al", "Al", "Al", "Al", "Al", "Al", "Al", "Al", "Al", "Al", "Al", "Al", "Al", "Al", "Al", "Al", "Al", "Al", "Al", "Al", "Al", "Al", "Al", "Al", "Al", "Al", "Al", "Al", "Al", "Al", "Al", "Al", "Al", "Al"], "positions_A": [[2.464, 6.056, 25.385], [4.552, 7.259, 21.49], [2.455, 8.448, 23.398], [2.476, 6.04, 19.872], [4.533, 7.252, 26.941], [6.597, 6.052, 25.394], [8.635, 7.273, 21.503], [6.6, 8.441, 23.396], [6.57, 6.032, 19.808], [8.658, 7.249, 26.94], [4.526, 9.63, 25.39], [6.587, 10.821, 21.469], [4.52, 12.002, 23.379], [4.56, 9.599, 19.814], [6.593, 10.82, 26.935], [2.464, 13.21, 25.37], [4.534, 14.4, 21.483], [2.459, 15.59, 23.43], [2.481, 13.234, 19.808], [4.53, 14.393, 26.927], [8.662, 9.631, 25.386], [10.737, 10.805, 21.484], [8.67, 12.008, 23.398], [8.635, 9.598, 19.796], [10.724, 10.818, 26.934], [6.596, 13.203, 25.375], [8.655, 14.376, 21.5], [6.6, 15.584, 23.409], [6.577, 13.235, 19.838], [8.658, 14.39, 26.922], [4.53, 16.779, 25.376], [6.583, 17.991, 21.495], [4.523, 19.17, 23.422], [4.553, 16.812, 19.83], [6.594, 17.979, 26.934], [8.66, 16.788, 25.37], [10.736, 17.989, 21.526], [8.67, 19.174, 23.426], [8.645, 16.806, 19.87], [10.725, 17.977, 26.929], [5.503, 11.446, 17.117], [5.508, 8.583, 17.161], [5.5, 5.723, 17.182], [5.511, 2.862, 17.189], [5.505, -0.002, 17.143], [2.754, 11.419, 17.118], [2.746, 8.58, 17.097], [2.762, 5.714, 17.23], [2.743, 2.863, 17.097], [2.756, 0.012, 17.201], [0.001, 11.463, 17.12], [-0.007, 8.573, 17.198], [0.013, 5.727, 17.109], [-0.009, 2.873, 17.228], [0.004, -0.0, 17.095], [6.882, 12.874, 15.13], [6.882, 10.013, 15.13], [6.882, 7.152, 15.13], [6.882, 4.292, 15.13], [6.882, 1.43, 15.13], [4.13, 12.874, 15.13], [4.13, 10.013, 15.13], [4.13, 7.152, 15.13], [4.13, 4.292, 15.13], [4.13, 1.43, 15.13], [1.376, 12.874, 15.13], [1.376, 10.013, 15.13], [1.376, 7.152, 15.13], [1.376, 4.292, 15.13], [1.376, 1.43, 15.13], [0.0, 0.0, 13.066], [0.0, 11.444, 13.066], [0.0, 8.583, 13.066], [0.0, 5.722, 13.066], [0.0, 2.861, 13.066], [5.506, 0.0, 13.066], [5.506, 11.444, 13.066], [5.506, 8.583, 13.066], [5.506, 5.722, 13.066], [5.506, 2.861, 13.066], [2.753, 0.0, 13.066], [2.753, 11.444, 13.066], [2.753, 8.583, 13.066], [2.753, 5.722, 13.066], [2.753, 2.861, 13.066], [1.376, 1.43, 11.051], [1.376, 12.874, 11.051], [1.376, 10.013, 11.051], [1.376, 7.152, 11.051], [1.376, 4.292, 11.051], [6.882, 1.43, 11.051], [6.882, 12.874, 11.051], [6.882, 10.013, 11.051], [6.882, 7.152, 11.051], [6.882, 4.292, 11.051], [4.13, 1.43, 11.051], [4.13, 12.874, 11.051], [4.13, 10.013, 11.051], [4.13, 7.152, 11.051], [4.13, 4.292, 11.051], [2.753, 2.861, 8.993], [2.753, 0.0, 8.993], [2.753, 11.444, 8.993], [2.753, 8.583, 8.993], [2.753, 5.722, 8.993], [0.0, 2.861, 8.993], [0.0, 0.0, 8.993], [0.0, 11.444, 8.993], [0.0, 8.583, 8.993], [0.0, 5.722, 8.993], [5.506, 2.861, 8.993], [5.506, 0.0, 8.993], [5.506, 11.444, 8.993], [5.506, 8.583, 8.993], [5.506, 5.722, 8.993], [4.13, 4.292, 6.967], [4.13, 1.43, 6.967], [4.13, 12.874, 6.967], [4.13, 10.013, 6.967], [4.13, 7.152, 6.967], [1.376, 4.292, 6.967], [1.376, 1.43, 6.967], [1.376, 12.874, 6.967], [1.376, 10.013, 6.967], [1.376, 7.152, 6.967], [6.882, 4.292, 6.967], [6.882, 1.43, 6.967], [6.882, 12.874, 6.967], [6.882, 10.013, 6.967], [6.882, 7.152, 6.967]]}}], "notes_on_the_results": {"notes": ["in the slab's own method the sheet's conduction edge lies at −0.41 eV from the Fermi level, so with 0.1 eV of smearing electrons enter that band and hold the Fermi level there; the electron barrier uses HSE06's edge with its spin–orbit shift, which lies at −0.51 eV from that one", "a negative electron barrier means that there is none, and its size is overstated, by up to 0.51 eV, since in the slab's own method, which has no spin–orbit coupling, that band begins to fill so much later"]}, "run_times": ["starting structure from the learned potential PET-MAD, 2 runs (115 to 130 atoms): 47 to 53 s each on 16 vCPUs (AMD EPYC).", "r²SCAN+rVV10 relaxation in our DFT code, 2 runs (115 to 130 atoms): 350 to 1,081 s each on 60 vCPUs (AMD EPYC).", "r²SCAN+rVV10 single point in our DFT code, 2 runs (115 to 130 atoms): 235 to 267 s each on 60 vCPUs (AMD EPYC, Intel Xeon).", "r²SCAN+rVV10 single points on the whole and its two parts in our DFT code, 2 runs (115 to 130 atoms): 205 to 221 s each on 60 vCPUs (AMD EPYC, Intel Xeon).", "HSE06 run on the free sheet of Bi₂Se₃ for its spin–orbit shifts, without the coupling, started from r²SCAN, in our DFT code (5 atoms): 58 s on 16 vCPUs (Intel Xeon).", "HSE06 run on the free sheet of Bi₂Se₃ for its spin–orbit shifts, with the coupling, started from r²SCAN, in our DFT code (5 atoms): 725 s on 16 vCPUs (Intel Xeon)."]}